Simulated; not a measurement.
{"formula": "Cs2KFe(CN)6", "space_group": "P2_1/c", "property": "refractive index and optical absorption", "method": {"name": "r²SCAN by independent particles, moved to HSE06's gap, without excitons, local fields, phonons or spin–orbit coupling", "program": "dft", "known_error": "We have no test on magnets, and in our tests on 54 other crystals with direct gaps over 1.2 eV, it missed the refractive index measured below the gap by 3% on average."}, "notes": ["HSE06 can open a false gap in a magnetic chalcogenide, pnictide or intermetallic compound of V, Cr, Fe, Co or Ni that is really a metal, or make a real gap far too wide: in one of our tests three times the measured one.", "The onsets share the error of HSE06's gap. In our tests on 44 magnetic insulators of 3d metals, HSE06 missed the measured gap, mostly an edge of absorption, by 0.7 eV on average, and was usually too wide.", "Coordinates of k are in the reciprocal axes of the conventional cell.", "The remaining notes are on the crystal's structure and ground state.", "r²SCAN can choose the wrong magnetic order, or give one to a crystal that really has none."], "caution": "Some of these results are doubtful; see the notes after them.", "structure": {"cell": {"a": 7.738, "b": 8.145, "c": 13.325, "beta": 124.08}, "sites": [["Cs", "4e", 0.224, 0.0669, 0.7478], ["K", "2a", 0, 0, 0], ["Fe", "2d", 0.5, 0, 0.5], ["C", "4e", 0.2652, 0.1288, 0.4646], ["C", "4e", 0.3286, 0.6915, 0.9587], ["C", "4e", 0.411, 0.0284, 0.3352], ["N", "4e", 0.1212, 0.2069, 0.4417], ["N", "4e", 0.2228, 0.6928, 0.4315], ["N", "4e", 0.3581, 0.0474, 0.2351]], "relaxed_in": "r²SCAN", "starting_structure": "a measured one from the Crystallography Open Database"}, "values": {"refractive_index_at_long_wavelengths": 1.58, "electronic_permittivity": 2.49, "refractive_index_at_589_nm": 1.6, "refractive_index_at_589_nm_by_polarisation": {"at 5° from c": 1.59, "along b": 1.6, "nearly perpendicular to the bc plane": 1.6}, "birefringence_at_long_wavelengths": 0.01, "birefringence_at_589_nm": 0.011, "abbe_number": 41, "onset_of_direct_absorption_at_1_per_μm_eV": 3.2, "onset_above_band_gap_eV": 0.05, "onset_of_direct_absorption_at_10_per_μm_eV": 4.81, "direct_absorption_at_589_nm_per_μm": 0, "efficiency_of_an_ideal_solar_cell_0.5_μm_thick_by_direct_absorption_percent": 0.4}, "ground_state": {"method": "r²SCAN", "program": "dft", "energy_above_hull_meV_per_atom": 93, "magnetic_order": "ferromagnetic", "kind_of_order_is_decided_in_this_method": false}, "notes_on_the_results": {"notes": ["Every transition is moved up by 2.18 eV, which makes the least direct gap 3.15 eV, as in HSE06. That is also its band gap.", "The transition across r²SCAN's least direct gap, at the zone-boundary point k = (0.5, 0.5, −0.5), is forbidden or nearly so: its Kane energy 2|p|²/m is under 0.01 eV. No transition at that point up to 3.0 eV higher has a mean Kane energy of 1 eV.", "The polarisations' onsets lie close together: their spread, from where one reaches 1 per μm to where all do, is 0.02 eV.", "Up to 10 eV, the mean ε₂, smoothed, has 6 peaks, of which the lowest in energy and the most prominent are 0.66 at 4.9 eV, 1.2 at 5.7 eV, 3.6 at 8.2 eV and 3.3 at 9.4 eV.", "Sunlight (AM1.5G) offers 1.2 mA/cm² above the band gap of 3.15 eV, of which a film 500 nm thick on a mirror, with no reflection at its front, absorbs 0.2. With only the radiative loss of a perfect absorber with that gap, a film's efficiency would be 0.4%. That is as uncertain as the absorption near the edge.", "The shift exceeds the gap that it corrects, so the strength of the absorption near the edge is uncertain. Where that absorption is strong, the index is uncertain too, even at long wavelengths. In a magnet one shift for all transitions is crude, and those within an ion's own shell, which colour many such crystals, are missing.", "The remaining notes are on the crystal's structure and ground state.", "The magnetic order is undecided, since the lowest states are too close to rank with confidence. The spins lie 7.7 Å or more apart and hardly couple, so they would be paramagnetic at all but the lowest temperatures.", "Without a U, the gap in r²SCAN of a compound with moments on an open d shell can be several times too narrow."]}, "run_times": {"this_property": ["HSE06 single point with band energies (32 atoms, 12 k-points, bands at 7 k-points, spin-polarised): 77 s on 32 vCPUs (AMD EPYC).", "r²SCAN single point with independent-particle optics, 2 runs (32 atoms, 72 k-points, spin-polarised): 2.2 min (1 k-point for the optics, 56 empty bands) and 40 min (141 empty bands) on 16 vCPUs (AMD EPYC).", "Together these used 12 vCPU-hours."]}}